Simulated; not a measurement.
{"formula": "AgBiCr2O8", "space_group": "I-4", "property": "electronic permittivity and Born charges", "method": {"name": "HSE06 perturbation theory, with the ions held, on the structure from r²SCAN", "program": "dft", "known_error": "In our tests of HSE06 on 19 crystals without moments, the electronic permittivity was typically 2% from the measured one, and at worst 35% too low."}, "notes": ["Those differ slightly, which adds to the error of any difference between the runs, and can by itself fail a check.", "The indices and the reflectance, at normal incidence, hold well below the gap and above the vibrations, and the polarisability is by Clausius and Mossotti's relation. A single permittivity is a mean over directions, and the single index and the reflectance follow from the mean electronic permittivity. The principal indices are listed lowest first, and the birefringence is their spread.", "Tensors have x along a and y in the plane of a and b, and a Born tensor is that of the atom at its site's listed position, with a row for each direction of the field. An element's sites are numbered in the structure's order.", "The values leave out spin–orbit coupling.", "The remaining notes are on the crystal's structure and ground state.", "The gap in r²SCAN is typically 20 to 30% too narrow, by our tests.", "With spin–orbit coupling a gap in r²SCAN is usually too narrow, so it needn't be nearer the real one than the gap without."], "caution": "Some of these results are doubtful; see the notes after them.", "values": {"electronic_permittivity": 5.93, "refractive_index": 2.43, "principal_refractive_indices": [2.337, 2.482, 2.482], "birefringence": 0.145, "reflectance_below_the_gap": 0.174, "electronic_polarisability_Å3_per_formula_unit": 22.2, "electronic_permittivity_tensor": [[6.16, 0, 0], [0, 6.16, 0], [0, 0, 5.46]], "born_charges_e": [{"site": "Ag", "mean": 1.36, "tensor": [[1.41, 0.03, 0], [-0.03, 1.41, 0], [0, 0, 1.26]]}, {"site": "Bi", "mean": 6.31, "tensor": [[6.4, 0.1, 0], [-0.1, 6.4, 0], [0, 0, 6.15]]}, {"site": "Cr1", "mean": 4.47, "tensor": [[4.23, -0.56, 0], [0.56, 4.23, 0], [0, 0, 4.95]]}, {"site": "Cr2", "mean": 4.59, "tensor": [[5.29, 0.6, 0], [-0.6, 5.29, 0], [0, 0, 3.18]]}, {"site": "O1", "mean": -2.09, "tensor": [[-1.02, -0.52, 0.42], [-0.76, -2.66, 1.83], [0.63, 1.85, -2.59]]}, {"site": "O2", "mean": -2.09, "tensor": [[-2.13, -1.99, -0.61], [-1.67, -2.85, -0.79], [-0.33, -0.57, -1.29]]}]}, "structure": {"cell": {"a": 5.069, "c": 11.626}, "sites": [["Ag", "2a", 0, 0, 0], ["Bi", "2c", 0, 0.5, 0.25], ["Cr", "2b", 0, 0, 0.5], ["Cr", "2d", 0, 0.5, 0.75], ["O", "8g", 0.1232, 0.2398, 0.4201], ["O", "8g", 0.1295, 0.7435, 0.8259]], "relaxed_in": "r²SCAN", "starting_structure": "a measured one from the Crystallography Open Database"}, "ground_state": {"method": "r²SCAN", "program": "dft", "energy_above_hull_meV_per_atom": 0, "magnetic_order": "none"}, "notes_on_the_results": {"notes": ["The field's k-mesh was a little too coarse. So HSE06's response is corrected by two thirds of the change that r²SCAN shows from that mesh to a converged one, since HSE06's electronic permittivity changed by about that share in our tests. Uncorrected, the mean electronic permittivity is 5.80.", "The structure's stability wasn't tested in HSE06. In r²SCAN a vibration at Γ is imaginary, at 24i cm⁻¹."]}, "run_times": {"this_property": ["HSE06 single point (12 atoms, 32 k-points): 13 s on 16 vCPUs (AMD EPYC).", "HSE06 DFPT permittivity and Born charges with their ground state (12 atoms, 32 k-points): 5.3 min on 16 vCPUs (AMD EPYC).", "r²SCAN DFPT permittivity and Born charges with their ground state (12 atoms, 32 k-points): 57 s on 4 vCPUs (AMD EPYC).", "r²SCAN DFPT permittivity and Born charges with their ground state (12 atoms, 128 k-points, 128-point k-mesh for the density and further k-points of its own for the field's response): 10 s on 16 vCPUs (Intel Xeon).", "Together these used 95 vCPU-minutes."]}}